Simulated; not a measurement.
{"material": "amorphous Al₂O₃ on Si", "family": "amorphous insulators on silicon, germanium and other cubic channels", "design": {"channel": "Si", "host": "Al", "guest": null, "share": 0.2, "nitrogen": 0}, "what": "one periodic stack of amorphous Al₂O₃ and Si(001), with two interfaces", "formula": "Al54O97Si88", "method": "A stack is periodic, with two abrupt interfaces on Si(001), and has no native oxide, interlayer, hydrogen or fixed charge. The insulator has just enough extra anions to take the electrons of the faces' cut bonds. The insulator was melted and quenched between the faces by the learned potential PET-MAD, with every mass set to 25 u, under restraints that keep the channel whole, its back bonds free of anions, the anions apart and the film unpolarised. Then r²SCAN relaxed it for up to about eight steps at one k-point, with the channel's inner planes held, and lined up the two sides by the potentials at their atoms. The insulator's edges are medians over 6 cells of the glass alone, which PET-MAD quenched and r²SCAN relaxed. They are from PBE0 with 1/ε∞ of exact exchange, in one snapshot of PET-MAD's zero-point and 300 K vibrations. The channel's edges are HSE06's at r²SCAN's lattice, with the valence edge raised as spin–orbit coupling raises r²SCAN's. The code is our DFT code, but for the channel's lattice and spin–orbit shift and the glass's ε∞, which are VASP's.", "check_against_measurements": {"summary": "This method failed its check, against internal photoemission from one group on 12 channels and photoemission from seven groups on silicon. Between channels, a change in the insulator's conduction edge over the channel's valence edge was 0.68 eV off (root mean square), where 0.5 was allowed and predicting no change gives 0.70. A change of insulator was 0.69 eV off for electrons, against 0.64, and 0.87 for holes, against 0.92. Without silica, both were about twice as far off as predicting no change. Against internal photoemission, the conduction edges of insulators other than silica lay 0.5 eV too low on silicon, on average, and 0.5 eV too high on germanium. Barriers for holes were 0.7 eV too high on average, and Al₂O₃'s and HfO₂'s on silicon 0.9 to 2.3 eV too high. Nine of the alloy channels weren't compared, SiGe among them. The channel's gap, which the barrier for electrons subtracts, is unchecked, as are the density, the permittivity and the bonds.", "properties": {}}, "caveats": ["The potential feels no long-range field, and it sets where the ions near the interface end up, and so the interface's dipole. Melting eight pairs again in r²SCAN moved their mean barriers by up to 0.7 eV, and the standard errors leave that out.", "A stack has a gap if r²SCAN gives it over 0.3 eV at its one k-point. The others are averaged in, and the mean is unsound if they are the majority.", "By our own rule, a cell is partly crystallised if its cations' strongest Bragg peak is over half a perfect crystal's. Glassy ones have 0.15 to 0.4 of it, and some lie between.", "The hybrid's gaps of these glasses can miss those of real films by about 2 eV either way. Silica's is 9.9 eV against a measured 8.9 (Afanas'ev and Stesmans, 2000)."], "why_null": "On silicon, melts by this potential put the conduction edges of Al₂O₃, AlN and ZrO₂ 0.9 to 1.7 eV below those from internal photoemission, so such melts' barriers are left null where the cations are mostly Al or mostly Zr.", "against_photoemission": "In this design's mean, the insulator's conduction edge over the channel's valence edge is 1.12 eV below the median of 4 series of measurements (whose values span 0.6 eV), and the barrier for holes is 1.76 eV above the median of 6 series of measurements (whose values span 1.0 eV).", "this_stack": {"electron_barrier_ev": null, "hole_barrier_ev": null, "r2scan_gap_at_one_k_point_ev": 0.721}, "mean_of_all_stacks": {"electron_barrier_ev": null, "hole_barrier_ev": null, "percent_with_a_gap": 90.0}, "partly_crystallised": false, "strongest_bragg_peak_of_the_cations": 0.196, "mean_atom_of_the_channel_faces": {"bonds_to_insulator_anions": 1.938, "bonds_to_insulator_cations": 0.0, "bonds_along_the_face": 0.0, "share_with_under_four_bonds": 0.062}, "largest_force_left_ev_angstrom": 0.147, "quench_ps": 13.8, "structure_from_learned_potential": {"lattice_angstrom": [[10.88, 0.0, 0.0], [0.0, 10.88, 0.0], [0.0, 0.0, 32.014]], "sites_fractional": [["Si", 0.0281, 0.0153, 0.4242], ["Si", 0.2107, 0.2443, 0.4251], ["Si", 0.0227, 0.5259, 0.4225], ["Si", 0.235, 0.7306, 0.4261], ["Si", 0.5176, 0.0248, 0.4088], ["Si", 0.7238, 0.2199, 0.4277], ["Si", 0.5413, 0.5216, 0.4305], ["Si", 0.7374, 0.7437, 0.4285], ["Si", 0.1192, 0.381, 0.3787], ["Si", 0.361, 0.1398, 0.3823], ["Si", 0.1329, 0.8735, 0.3821], ["Si", 0.381, 0.6168, 0.3872], ["Si", 0.6333, 0.3759, 0.3856], ["Si", 0.8755, 0.1217, 0.3852], ["Si", 0.6279, 0.8675, 0.38], ["Si", 0.8763, 0.6351, 0.3838], ["Si", 0.9941, 0.2487, 0.3399], ["Si", 0.2517, 0.001, 0.3395], ["Si", 0.0017, 0.7542, 0.34], ["Si", 0.2559, 0.5012, 0.3403], ["Si", 0.5033, 0.2566, 0.3413], ["Si", 0.7529, 0.0014, 0.34], ["Si", 0.4947, 0.7443, 0.3406], ["Si", 0.7545, 0.5019, 0.3414], ["Si", 0.125, 0.125, 0.2974], ["Si", 0.375, 0.375, 0.2974], ["Si", 0.125, 0.625, 0.2974], ["Si", 0.375, 0.875, 0.2974], ["Si", 0.625, 0.125, 0.2974], ["Si", 0.875, 0.375, 0.2974], ["Si", 0.625, 0.625, 0.2974], ["Si", 0.875, 0.875, 0.2974], ["Si", 0.0, 0.0, 0.2549], ["Si", 0.25, 0.25, 0.2549], ["Si", 0.0, 0.5, 0.2549], ["Si", 0.25, 0.75, 0.2549], ["Si", 0.5, 0.0, 0.2549], ["Si", 0.75, 0.25, 0.2549], ["Si", 0.5, 0.5, 0.2549], ["Si", 0.75, 0.75, 0.2549], ["Si", 0.125, 0.375, 0.2124], ["Si", 0.375, 0.125, 0.2124], ["Si", 0.125, 0.875, 0.2124], ["Si", 0.375, 0.625, 0.2124], ["Si", 0.625, 0.375, 0.2124], ["Si", 0.875, 0.125, 0.2124], ["Si", 0.625, 0.875, 0.2124], ["Si", 0.875, 0.625, 0.2124], ["Si", 0.0, 0.25, 0.1699], ["Si", 0.25, 0.0, 0.1699], ["Si", 0.0, 0.75, 0.1699], ["Si", 0.25, 0.5, 0.1699], ["Si", 0.5, 0.25, 0.1699], ["Si", 0.75, 0.0, 0.1699], ["Si", 0.5, 0.75, 0.1699], ["Si", 0.75, 0.5, 0.1699], ["Si", 0.125, 0.125, 0.1274], ["Si", 0.375, 0.375, 0.1274], ["Si", 0.125, 0.625, 0.1274], ["Si", 0.375, 0.875, 0.1274], ["Si", 0.625, 0.125, 0.1274], ["Si", 0.875, 0.375, 0.1274], ["Si", 0.625, 0.625, 0.1274], ["Si", 0.875, 0.875, 0.1274], ["Si", 0.9993, 0.9982, 0.0835], ["Si", 0.2487, 0.2572, 0.0851], ["Si", 0.0054, 0.4946, 0.0846], ["Si", 0.253, 0.7524, 0.0835], ["Si", 0.5002, 0.9989, 0.0847], ["Si", 0.7534, 0.2523, 0.0842], ["Si", 0.5, 0.5015, 0.0837], ["Si", 0.7502, 0.7554, 0.0849], ["Si", 0.1367, 0.383, 0.0378], ["Si", 0.3785, 0.1349, 0.0455], ["Si", 0.1323, 0.881, 0.04], ["Si", 0.385, 0.6341, 0.0397], ["Si", 0.6355, 0.385, 0.0417], ["Si", 0.8781, 0.1281, 0.0405], ["Si", 0.631, 0.8834, 0.0403], ["Si", 0.885, 0.6304, 0.0465], ["Si", 0.0298, 0.2285, 0.0001], ["Si", 0.2436, 0.0323, 0.0007], ["Si", 0.0203, 0.733, 0.0018], ["Si", 0.2416, 0.5416, 0.9941], ["Si", 0.5154, 0.2473, 0.0034], ["Si", 0.722, 0.0397, 0.9972], ["Si", 0.5346, 0.7373, 0.997], ["Si", 0.7478, 0.5349, 0.0015], ["O", 0.7548, 0.8905, 0.7327], ["O", 0.9789, 0.2983, 0.8178], ["O", 0.133, 0.1262, 0.9868], ["O", 0.5357, 0.9735, 0.8917], ["O", 0.5354, 0.737, 0.7565], ["O", 0.3091, 0.5597, 0.499], ["O", 0.4199, 0.9967, 0.7981], ["O", 0.8227, 0.4961, 0.9571], ["O", 0.5921, 0.7972, 0.8379], ["O", 0.7781, 0.8071, 0.4716], ["Al", 0.4165, 0.9165, 0.9274], ["Al", 0.7482, 0.7512, 0.847], ["O", 0.1206, 0.9224, 0.8208], ["O", 0.3807, 0.768, 0.8105], ["Al", 0.5364, 0.6648, 0.8077], ["Al", 0.4564, 0.8968, 0.8454], ["O", 0.1922, 0.2295, 0.5688], ["O", 0.3721, 0.3812, 0.5397], ["Al", 0.9002, 0.9777, 0.58], ["Al", 0.7247, 0.5588, 0.5694], ["Al", 0.3796, 0.3842, 0.8299], ["O", 0.8409, 0.3792, 0.8891], ["O", 0.2145, 0.4658, 0.8281], ["O", 0.541, 0.0922, 0.6339], ["O", 0.27, 0.3415, 0.698], ["O", 0.3072, 0.5217, 0.9471], ["O", 0.6333, 0.7132, 0.6751], ["O", 0.9312, 0.0793, 0.6741], ["Al", 0.0357, 0.2489, 0.5714], ["O", 0.9415, 0.5444, 0.8186], ["O", 0.4425, 0.7581, 0.618], ["Al", 0.5323, 0.7803, 0.5734], ["Al", 0.7831, 0.1265, 0.6535], ["O", 0.7796, 0.5384, 0.623], ["Al", 0.6186, 0.0433, 0.5889], ["Al", 0.9516, 0.4115, 0.9298], ["O", 0.4823, 0.7937, 0.9539], ["O", 0.4523, 0.314, 0.9644], ["O", 0.9969, 0.3761, 0.6057], ["Al", 0.9442, 0.4336, 0.5141], ["O", 0.2317, 0.6632, 0.8676], ["O", 0.011, 0.9279, 0.735], ["O", 0.7541, 0.2467, 0.4757], ["O", 0.5862, 0.4816, 0.9101], ["O", 0.613, 0.1147, 0.4319], ["O", 0.6828, 0.7116, 0.5874], ["Al", 0.1061, 0.4937, 0.5911], ["Al", 0.2413, 0.4191, 0.5069], ["O", 0.8863, 0.8057, 0.8179], ["O", 0.4835, 0.2499, 0.8291], ["Al", 0.5231, 0.0702, 0.6868], ["O", 0.8817, 0.7528, 0.6656], ["O", 0.1354, 0.6799, 0.691], ["Al", 0.8672, 0.4092, 0.6361], ["O", 0.1233, 0.1271, 0.4355], ["Al", 0.285, 0.6224, 0.814], ["O", 0.466, 0.6792, 0.536], ["O", 0.3376, 0.3098, 0.7786], ["O", 0.4116, 0.1428, 0.7211], ["O", 0.5274, 0.4666, 0.4765], ["Al", 0.3084, 0.7134, 0.515], ["Al", 0.7393, 0.5086, 0.908], ["O", 0.1882, 0.1105, 0.662], ["O", 0.9199, 0.2783, 0.5332], ["O", 0.0757, 0.4745, 0.9057], ["Al", 0.4455, 0.4289, 0.9278], ["O", 0.6426, 0.6342, 0.9853], ["O", 0.2013, 0.7551, 0.5515], ["O", 0.7959, 0.885, 0.8818], ["O", 0.4388, 0.538, 0.8195], ["O", 0.6957, 0.6052, 0.815], ["O", 0.5609, 0.9285, 0.5594], ["O", 0.9317, 0.7756, 0.9642], ["O", 0.8352, 0.4249, 0.7542], ["Al", 0.4872, 0.664, 0.6555], ["O", 0.6831, 0.11, 0.6982], ["Al", 0.7232, 0.0503, 0.7476], ["Al", 0.6014, 0.3146, 0.5976], ["Al", 0.2539, 0.1731, 0.706], ["O", 0.9695, 0.4516, 0.4618], ["O", 0.6354, 0.6378, 0.4364], ["Al", 0.4157, 0.8635, 0.7624], ["O", 0.2942, 0.7921, 0.4672], ["O", 0.3194, 0.9931, 0.96], ["O", 0.6132, 0.1415, 0.9882], ["Al", 0.8681, 0.2333, 0.86], ["Al", 0.0614, 0.0485, 0.6384], ["O", 0.3263, 0.8893, 0.8811], ["Al", 0.3146, 0.3149, 0.584], ["O", 0.3037, 0.5787, 0.7536], ["Al", 0.6359, 0.2087, 0.8284], ["O", 0.6546, 0.1936, 0.5632], ["O", 0.9713, 0.2667, 0.7245], ["O", 0.1342, 0.6934, 0.7899], ["O", 0.9849, 0.9536, 0.4669], ["Al", 0.7829, 0.1877, 0.5246], ["O", 0.9822, 0.1159, 0.5947], ["O", 0.5965, 0.4581, 0.5674], ["O", 0.9193, 0.6789, 0.7431], ["O", 0.9706, 0.2803, 0.9577], ["O", 0.8626, 0.1096, 0.7645], ["Al", 0.6211, 0.8095, 0.7189], ["Al", 0.2618, 0.4223, 0.7476], ["Al", 0.7528, 0.6942, 0.6379], ["O", 0.1257, 0.6355, 0.9841], ["O", 0.6151, 0.1223, 0.7807], ["Al", 0.0702, 0.7839, 0.578], ["Al", 0.9923, 0.1015, 0.726], ["Al", 0.6967, 0.0077, 0.8999], ["O", 0.8256, 0.0312, 0.5306], ["O", 0.1247, 0.6295, 0.4371], ["Al", 0.2242, 0.514, 0.8937], ["O", 0.1017, 0.4528, 0.5366], ["O", 0.9387, 0.0895, 0.8572], ["Al", 0.1855, 0.8214, 0.8646], ["Al", 0.9727, 0.4288, 0.7245], ["O", 0.7535, 0.3158, 0.8149], ["O", 0.2628, 0.8529, 0.7427], ["O", 0.1555, 0.1039, 0.7458], ["O", 0.7547, 0.9988, 0.9503], ["O", 0.0999, 0.4449, 0.7573], ["Al", 0.8768, 0.8981, 0.5007], ["Al", 0.9729, 0.6876, 0.7938], ["Al", 0.1479, 0.9485, 0.7667], ["O", 0.937, 0.8391, 0.5491], ["O", 0.4437, 0.3171, 0.6202], ["O", 0.802, 0.6561, 0.8911], ["O", 0.0464, 0.6379, 0.6077], ["Al", 0.4412, 0.1616, 0.7798], ["O", 0.7535, 0.2878, 0.6347], ["O", 0.2453, 0.4428, 0.6142], ["O", 0.7144, 0.149, 0.8711], ["Al", 0.0634, 0.4349, 0.8132], ["O", 0.9549, 0.492, 0.6753], ["Al", 0.2018, 0.697, 0.7384], ["Al", 0.351, 0.414, 0.6557], ["Al", 0.8959, 0.7827, 0.9129], ["O", 0.2408, 0.3145, 0.4674], ["Al", 0.7933, 0.4824, 0.804], ["Al", 0.4653, 0.5121, 0.5242], ["Al", 0.0103, 0.6457, 0.6623], ["Al", 0.8786, 0.2708, 0.7738], ["O", 0.7678, 0.0106, 0.6135], ["O", 0.3491, 0.4018, 0.8844], ["O", 0.0336, 0.8341, 0.8868], ["O", 0.4373, 0.5309, 0.6743], ["O", 0.8418, 0.5313, 0.5366], ["O", 0.5094, 0.9259, 0.7143], ["Al", 0.9642, 0.9364, 0.8477], ["O", 0.0364, 0.9041, 0.6149], ["Al", 0.8998, 0.819, 0.719]]}, "structure_after_r2scan": {"lattice_angstrom": [[10.88, 0.0, 0.0], [0.0, 10.88, 0.0], [0.0, 0.0, 32.014]], "sites_fractional": [["Si", 0.0211, 0.0122, 0.4242], ["Si", 0.205, 0.2388, 0.4245], ["Si", 0.0157, 0.5217, 0.4222], ["Si", 0.2265, 0.727, 0.4258], ["Si", 0.5176, 0.027, 0.4067], ["Si", 0.7189, 0.2198, 0.4278], ["Si", 0.5328, 0.5196, 0.4294], ["Si", 0.729, 0.7395, 0.427], ["Si", 0.1156, 0.3787, 0.379], ["Si", 0.3564, 0.1375, 0.3824], ["Si", 0.1273, 0.8719, 0.3824], ["Si", 0.3751, 0.6161, 0.3874], ["Si", 0.6285, 0.3749, 0.3857], ["Si", 0.8713, 0.1214, 0.3857], ["Si", 0.6238, 0.8659, 0.379], ["Si", 0.8708, 0.6321, 0.384], ["Si", 0.9922, 0.2466, 0.3398], ["Si", 0.2485, 0.9981, 0.3394], ["Si", 0.9985, 0.7511, 0.34], ["Si", 0.253, 0.4989, 0.3402], ["Si", 0.5011, 0.2539, 0.3411], ["Si", 0.7514, 0.0008, 0.3397], ["Si", 0.4914, 0.7415, 0.3401], ["Si", 0.7515, 0.4997, 0.341], ["Si", 0.125, 0.125, 0.2974], ["Si", 0.375, 0.375, 0.2974], ["Si", 0.125, 0.625, 0.2974], ["Si", 0.375, 0.875, 0.2974], ["Si", 0.625, 0.125, 0.2974], ["Si", 0.875, 0.375, 0.2974], ["Si", 0.625, 0.625, 0.2974], ["Si", 0.875, 0.875, 0.2974], ["Si", 0.0, 0.0, 0.2549], ["Si", 0.25, 0.25, 0.2549], ["Si", 0.0, 0.5, 0.2549], ["Si", 0.25, 0.75, 0.2549], ["Si", 0.5, 0.0, 0.2549], ["Si", 0.75, 0.25, 0.2549], ["Si", 0.5, 0.5, 0.2549], ["Si", 0.75, 0.75, 0.2549], ["Si", 0.125, 0.375, 0.2124], ["Si", 0.375, 0.125, 0.2124], ["Si", 0.125, 0.875, 0.2124], ["Si", 0.375, 0.625, 0.2124], ["Si", 0.625, 0.375, 0.2124], ["Si", 0.875, 0.125, 0.2124], ["Si", 0.625, 0.875, 0.2124], ["Si", 0.875, 0.625, 0.2124], ["Si", 0.0, 0.25, 0.1699], ["Si", 0.25, 0.0, 0.1699], ["Si", 0.0, 0.75, 0.1699], ["Si", 0.25, 0.5, 0.1699], ["Si", 0.5, 0.25, 0.1699], ["Si", 0.75, 0.0, 0.1699], ["Si", 0.5, 0.75, 0.1699], ["Si", 0.75, 0.5, 0.1699], ["Si", 0.125, 0.125, 0.1274], ["Si", 0.375, 0.375, 0.1274], ["Si", 0.125, 0.625, 0.1274], ["Si", 0.375, 0.875, 0.1274], ["Si", 0.625, 0.125, 0.1274], ["Si", 0.875, 0.375, 0.1274], ["Si", 0.625, 0.625, 0.1274], ["Si", 0.875, 0.875, 0.1274], ["Si", 0.9992, 0.9966, 0.0839], ["Si", 0.2486, 0.2555, 0.0852], ["Si", 0.0051, 0.4933, 0.085], ["Si", 0.252, 0.7512, 0.0836], ["Si", 0.5004, 0.9973, 0.0852], ["Si", 0.7535, 0.2503, 0.0845], ["Si", 0.4998, 0.5001, 0.0843], ["Si", 0.7499, 0.7538, 0.0851], ["Si", 0.1318, 0.3782, 0.038], ["Si", 0.3758, 0.1292, 0.0461], ["Si", 0.1283, 0.8767, 0.0401], ["Si", 0.3812, 0.6288, 0.0402], ["Si", 0.6315, 0.3801, 0.0424], ["Si", 0.8747, 0.1221, 0.0409], ["Si", 0.6273, 0.8782, 0.0405], ["Si", 0.8814, 0.6252, 0.0468], ["Si", 0.0262, 0.2211, 0.0011], ["Si", 0.2407, 0.0264, 0.0016], ["Si", 0.0155, 0.7275, 0.0025], ["Si", 0.235, 0.5352, 0.996], ["Si", 0.5121, 0.2408, 0.0046], ["Si", 0.7178, 0.0326, 0.998], ["Si", 0.53, 0.7304, 0.998], ["Si", 0.7425, 0.5283, 0.0028], ["O", 0.7372, 0.8727, 0.7331], ["O", 0.9623, 0.2787, 0.8184], ["O", 0.1322, 0.1222, 0.9875], ["O", 0.523, 0.9571, 0.8915], ["O", 0.5205, 0.7174, 0.7576], ["O", 0.2904, 0.5514, 0.4983], ["O", 0.4044, 0.9761, 0.7987], ["O", 0.813, 0.4825, 0.9578], ["O", 0.577, 0.7772, 0.8389], ["O", 0.7704, 0.8027, 0.4701], ["Al", 0.4051, 0.9018, 0.9279], ["Al", 0.7334, 0.7328, 0.8481], ["O", 0.1071, 0.9025, 0.821], ["O", 0.3651, 0.7476, 0.8113], ["Al", 0.5215, 0.6451, 0.8087], ["Al", 0.4419, 0.8775, 0.8462], ["O", 0.1765, 0.215, 0.569], ["O", 0.3538, 0.3754, 0.54], ["Al", 0.8816, 0.9649, 0.5795], ["Al", 0.7093, 0.5442, 0.5694], ["Al", 0.3636, 0.3649, 0.8309], ["O", 0.827, 0.36, 0.8903], ["O", 0.2014, 0.4436, 0.8269], ["O", 0.5168, 0.0675, 0.6336], ["O", 0.2561, 0.3226, 0.6986], ["O", 0.297, 0.5095, 0.9484], ["O", 0.6146, 0.6951, 0.6753], ["O", 0.9121, 0.0617, 0.6745], ["Al", 0.0202, 0.2332, 0.5716], ["O", 0.9267, 0.524, 0.819], ["O", 0.4279, 0.7492, 0.6182], ["Al", 0.5165, 0.7674, 0.5733], ["Al", 0.7653, 0.1104, 0.6539], ["O", 0.765, 0.5229, 0.6232], ["Al", 0.5989, 0.029, 0.5885], ["Al", 0.9388, 0.3953, 0.9306], ["O", 0.4751, 0.7821, 0.9545], ["O", 0.445, 0.3021, 0.9651], ["O", 0.9809, 0.3594, 0.6064], ["Al", 0.9288, 0.4208, 0.5132], ["O", 0.2181, 0.6427, 0.8678], ["O", 0.9942, 0.9099, 0.7357], ["O", 0.7437, 0.2476, 0.4765], ["O", 0.5732, 0.4685, 0.9102], ["O", 0.6108, 0.1104, 0.4331], ["O", 0.6652, 0.6959, 0.5882], ["Al", 0.0884, 0.4779, 0.5917], ["Al", 0.2225, 0.4109, 0.5064], ["O", 0.8714, 0.7866, 0.8188], ["O", 0.4672, 0.2304, 0.8302], ["Al", 0.5028, 0.0477, 0.6866], ["O", 0.8632, 0.7339, 0.6669], ["O", 0.1172, 0.6596, 0.6918], ["Al", 0.8504, 0.3925, 0.6364], ["O", 0.1175, 0.1226, 0.4359], ["Al", 0.2701, 0.6007, 0.8141], ["O", 0.4473, 0.6672, 0.5365], ["O", 0.3231, 0.2885, 0.7789], ["O", 0.394, 0.1209, 0.7217], ["O", 0.5143, 0.463, 0.4755], ["Al", 0.2899, 0.7047, 0.515], ["Al", 0.7268, 0.4916, 0.909], ["O", 0.1671, 0.0923, 0.6636], ["O", 0.9055, 0.2662, 0.5338], ["O", 0.0624, 0.4585, 0.9061], ["Al", 0.4333, 0.4157, 0.9285], ["O", 0.6392, 0.6283, 0.9858], ["O", 0.1833, 0.7415, 0.5522], ["O", 0.7815, 0.8663, 0.8829], ["O", 0.4245, 0.5178, 0.8195], ["O", 0.6813, 0.5865, 0.8157], ["O", 0.546, 0.9142, 0.5582], ["O", 0.925, 0.7653, 0.9645], ["O", 0.8209, 0.4061, 0.7548], ["Al", 0.4675, 0.651, 0.655], ["O", 0.663, 0.0898, 0.6977], ["Al", 0.7048, 0.0327, 0.7472], ["Al", 0.584, 0.3021, 0.597], ["Al", 0.237, 0.1545, 0.7069], ["O", 0.9653, 0.4457, 0.462], ["O", 0.6267, 0.6353, 0.4372], ["Al", 0.3995, 0.8425, 0.7632], ["O", 0.2818, 0.7865, 0.4682], ["O", 0.3137, 0.984, 0.9605], ["O", 0.6117, 0.1372, 0.9893], ["Al", 0.8543, 0.2133, 0.8609], ["Al", 0.0423, 0.0309, 0.6389], ["O", 0.3128, 0.869, 0.8821], ["Al", 0.2985, 0.3022, 0.5833], ["O", 0.288, 0.5585, 0.7539], ["Al", 0.6198, 0.1906, 0.8289], ["O", 0.6371, 0.1801, 0.5636], ["O", 0.9561, 0.2473, 0.7252], ["O", 0.1188, 0.6717, 0.7905], ["O", 0.9773, 0.9519, 0.4673], ["Al", 0.7668, 0.1784, 0.5244], ["O", 0.9659, 0.1006, 0.5953], ["O", 0.5832, 0.4431, 0.5685], ["O", 0.902, 0.6619, 0.7443], ["O", 0.9625, 0.2653, 0.9583], ["O", 0.8446, 0.0914, 0.7642], ["Al", 0.6047, 0.7891, 0.7197], ["Al", 0.2462, 0.402, 0.7485], ["Al", 0.7349, 0.6768, 0.6386], ["O", 0.1223, 0.6314, 0.9845], ["O", 0.5979, 0.1054, 0.7807], ["Al", 0.0511, 0.7693, 0.5783], ["Al", 0.9764, 0.0827, 0.7261], ["Al", 0.6842, 0.9906, 0.9008], ["O", 0.8107, 0.0223, 0.5303], ["O", 0.1156, 0.6271, 0.4373], ["Al", 0.2118, 0.4987, 0.8965], ["O", 0.0855, 0.44, 0.5374], ["O", 0.9262, 0.0696, 0.8583], ["Al", 0.1725, 0.8014, 0.8647], ["Al", 0.9573, 0.4091, 0.7247], ["O", 0.7364, 0.2978, 0.815], ["O", 0.2467, 0.8318, 0.7432], ["O", 0.1389, 0.085, 0.7468], ["O", 0.7456, 0.9887, 0.9506], ["O", 0.0842, 0.4245, 0.7576], ["Al", 0.8671, 0.8927, 0.4995], ["Al", 0.9576, 0.6679, 0.7947], ["Al", 0.1325, 0.9294, 0.7668], ["O", 0.9226, 0.8298, 0.5483], ["O", 0.4275, 0.3018, 0.6197], ["O", 0.7894, 0.6385, 0.8919], ["O", 0.0286, 0.6223, 0.6082], ["Al", 0.4249, 0.1414, 0.7804], ["O", 0.7367, 0.2713, 0.6356], ["O", 0.227, 0.4259, 0.615], ["O", 0.7013, 0.1301, 0.8708], ["Al", 0.0488, 0.4144, 0.8137], ["O", 0.9374, 0.4738, 0.6759], ["Al", 0.1853, 0.676, 0.7388], ["Al", 0.334, 0.3968, 0.656], ["Al", 0.8833, 0.7651, 0.9138], ["O", 0.2336, 0.3061, 0.4676], ["Al", 0.778, 0.4634, 0.8044], ["Al", 0.4433, 0.5045, 0.5216], ["Al", 0.992, 0.6277, 0.6629], ["Al", 0.8621, 0.2517, 0.7741], ["O", 0.7488, 0.9975, 0.6131], ["O", 0.3349, 0.3873, 0.8856], ["O", 0.0205, 0.8136, 0.8867], ["O", 0.4194, 0.5164, 0.6731], ["O", 0.8278, 0.5172, 0.5371], ["O", 0.4916, 0.9041, 0.7148], ["Al", 0.951, 0.9167, 0.8481], ["O", 0.0168, 0.8871, 0.6157], ["Al", 0.8822, 0.8009, 0.72]]}, "definitions": "The barrier for holes is the channel's valence edge less the insulator's, and that for electrons is the insulator's conduction edge less the channel's. By our own rule, the glass's valence edge passes over one filled level for every 20 anions, which in oxides usually puts it 0.2 to 0.7 eV under the highest, and with nitrogen can put it further. Its conduction edge passes over up to as many empty levels that are spread over fewer than ten atoms.", "run_times": ["r²SCAN and HSE06 on the channel's crystal in our DFT code (8 atoms): 26 s on 16 vCPUs (Intel Xeon).", "melt, quench and vibrations of the glass with PET-MAD, 6 runs (125 atoms): 1,840 to 2,189 s each on 4 vCPUs (Intel Xeon).", "r²SCAN relaxation of the glass in our DFT code, 6 runs (125 atoms): 111 to 282 s each on 16 vCPUs (AMD EPYC, Intel Xeon).", "levels of the glass in our DFT code, once with HSE06 and twice with dielectric-dependent PBE0, 6 runs (125 atoms): 141 to 354 s each on 16 vCPUs (AMD EPYC, Intel Xeon).", "melt and quench of the insulator on the channel with PET-MAD, 10 runs (239 atoms): 743 to 2,150 s each on 16 vCPUs (AMD EPYC, Intel Xeon).", "r²SCAN relaxation of the stack in our DFT code, 10 runs (239 atoms): 76 to 174 s each on 16 vCPUs (AMD EPYC, Intel Xeon)."]}